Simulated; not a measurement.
{"formula": "VP3O9", "space_group": "Cc", "property": "surface energy and band edges", "of": {"face": "(2 0 -1)", "terminations": ["O, with PO at 0.42 Å beneath it as cut", "O, with PO at 0.32 Å beneath it as cut"]}, "method": {"name": "r²SCAN+U (U = 1 eV on V) on a slab", "program": "dft"}, "notes": ["The cut breaks 4.1 P–O (1.49 to 1.59 Å) and 4.1 V–O (2.01 to 2.03 Å) bonds per nm², for the two new faces together.", "The slab's two sides differ, so its energy and stress are their means, and any pair of numbers is in the order of the terminations.", "In the slab, the orbitals that have a U started from the crystal's own filling. The free atoms were slightly shaken. The outer ions' other fillings weren't searched, and one may lie lower.", "The slab is bare and stoichiometric. A learned potential (PET-OMat) chose its cut and starting positions, from which r²SCAN+U relaxed it, with its middle held.", "The remaining notes are on the crystal's structure and ground state.", "A crystal with this formula and space group has been made, but this one began from another, predicted structure, and needn't have the same arrangement of atoms.", "In our tests on oxides, the gap in r²SCAN with a U missed measured ones by 0.5 eV on average, and was about as often too wide as too narrow.", "r²SCAN+U can choose the wrong magnetic order, or give one to a crystal that really has none."], "caution": "Some of these results are doubtful; see the notes after them.", "structure": {"cell": {"a": 13.231, "b": 6.462, "c": 9.469, "beta": 126.93}, "sites": [["V", "4a", 0, 0.238, 0], ["P", "4a", 0.1379, 0.102, 0.824], ["P", "4a", 0.2428, 0.4446, 0.7348], ["P", "4a", 0.3607, 0.0849, 0.6757], ["O", "4a", 0.0298, 0.1172, 0.8333], ["O", "4a", 0.1221, 0.0411, 0.1887], ["O", "4a", 0.1528, 0.4101, 0.0911], ["O", "4a", 0.1664, 0.3259, 0.7893], ["O", "4a", 0.2665, 0.0565, 0.0107], ["O", "4a", 0.2736, 0.2766, 0.6431], ["O", "4a", 0.3594, 0.4699, 0.399], ["O", "4a", 0.3957, 0.029, 0.3367], ["O", "4a", 0.4645, 0.1536, 0.6678]], "relaxed_in": "r²SCAN+U (U = 1 eV on V)", "starting_structure": "a calculated one from the Open Quantum Materials Database", "slab": {"atoms": 52, "thickness_A": 13.1, "surface_cell": {"a": 6.46, "b": 8.28, "gamma": 113.0}}}, "values": {"mean_surface_energy_J_per_m2": null, "ionisation_energy_eV": null, "electron_affinity_eV": null}, "ground_state": {"method": "r²SCAN+U", "program": "dft", "energy_above_hull_meV_per_atom": 7, "magnetic_order": "ferromagnetic", "kind_of_order_is_decided_in_this_method": false}, "notes_on_the_results": {"notes": ["The slab, or the cell that it's set against, may not have kept the crystal's state of spins and orbitals, since the slab has under a quarter of that cell's gap. So its figures are unreliable, and none is given as a value.", "The remaining notes are on the crystal's structure and ground state.", "The crystal lies 7 meV per atom above another structure of this formula, a measured one (COD 1530419) in space group Cc too but with its atoms arranged differently.", "The magnetic order is undecided, since the lowest states are too close to rank with confidence.", "The gap depends on the order: in r²SCAN+U and on the same k-points, another state, with opposed spins and no net moment, has a gap that is 0.08 eV wider."], "on_the_method": {"known_error": "None applies, since it gives no value."}}, "run_times": {"this_property": ["The learned potential PET-OMat, first guess at the structure, which DFT may not use (26 atoms): 19 s on 4 vCPUs (AMD EPYC).", "The learned potential PET-OMat, screening and relaxations of candidate slabs, 5 runs: from 1.9 min (at most 96 atoms, 1 face) to 13 min (at most 96 atoms, 11 faces) on 16 vCPUs (AMD EPYC), summing to 30 min.", "r²SCAN+U single point, 20 runs (spin-polarised): from 13 s (26 atoms, 45 k-points) to 20 min (130 atoms, 54 k-points, cell with vacuum) on 16 vCPUs, summing to 94 min.", "r²SCAN+U relaxation in a fixed cell, 10 runs (spin-polarised): from 32 s (26 atoms, 45 k-points, 6 steps) to 6.7 min (78 atoms, 25 k-points, cell with vacuum, 8 steps) on 16 vCPUs (AMD EPYC), summing to 24 min.", "r²SCAN+U single point with band energies, 2 runs (spin-polarised): 18 s (26 atoms, 30 k-points, bands at 1 k-point) and 6.4 min (78 atoms, 56 k-points, bands at 20 k-points, cell with vacuum) on 16 vCPUs.", "HSE06 single point with band energies (26 atoms, 30 k-points, bands at 6 k-points, spin-polarised): 92 s on 16 vCPUs (AMD EPYC).", "Together these used 42 vCPU-hours.", "These runs were for 5 cuts of its faces together."]}}